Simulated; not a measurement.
{"formula": "AgAuIn2", "space_group": "Amm2", "property": "optical response and colour of a metal", "method": {"name": "r²SCAN", "program": "dft", "known_error": "In our tests on 21 metals, its reflectance near 633 nm missed the measured one by 4 percentage points in the median, but by 19 to 28 in copper, TiN and AuAl₂, and in an earlier test by 38 in VN."}, "notes": ["The spectrum is that of independent particles, without local fields or spin–orbit coupling. The free electrons' damping isn't calculated, but taken as 0.1 eV. The transitions between bands are smeared by 0.1 eV, and their lifetimes, which would smooth peaks and dips, are left out.", "A reflectance is a flat surface's at normal incidence, and the colour is that of its mirror reflection in daylight. They and ε are means over polarisations. The film is free-standing and has that mean ε, and the sunlight is AM1.5G. The sphere is far smaller than the wavelength, and a value for a range is a mean over photon energy.", "r²SCAN puts the filled d bands of Ag and Au too high, so any transitions from them begin too low, in a true metal by some tenths of an eV.", "The lowest plasmon is taken as the first energy at which ε₁ rises through zero with an ε₂ under 2, or under 5 if that zero is sharp. The strongest peak of energy loss can lie far higher. Over 8 eV ε₁ often grazes zero, so the plasmon can be many eV wide, and another zero could have counted. Its energy hasn't been tested against measurement."], "values": {"unscreened_plasma_energy_of_free_electrons_eV": 7.6, "least_unscreened_plasma_energy_over_polarisations_eV": 7.3, "polarisation_of_plasmon_and_onset": "none, as they are those of the mean ε", "lowest_plasmon_eV": 10.31, "interband_onset_eV": null, "reflectance_percent": {"450 nm": 81, "550 nm": 81, "633 nm": 80, "650 nm": 80}, "permittivity_at_633_nm": {"ε1": -27, "ε2": 22}, "interband_ε2": {"0.5 eV": 58, "0.75 eV": 72, "1 eV": 69, "1.25 eV": 39, "1.5 eV": 30, "2 eV": 20, "3 eV": 6.1, "5 eV": 3.0}, "plasmonic_quality_−ε1/ε2_at_633_nm": 1.2, "colour_CIELAB": {"L*": 92, "a*": 0, "b*": 0, "C*": 0}, "sunlight_absorbed_by_an_opaque_piece_percent": 18, "daylight_through_a_10_nm_film_percent": 18, "width_of_hyperbolic_range_eV": 0.0, "absorption_of_a_small_sphere_in_water_um2_per_um3": {"400 to 700 nm": 8.6, "700 to 1350 nm": 2.1}, "mean_interband_ε2_from_800_to_2500_nm": 55}, "structure": {"cell": {"a": 4.395, "b": 3.614, "c": 10.628}, "sites": [["Ag", "2a", 0, 0, 0], ["Au", "2b", 0.5, 0, 0.1709], ["In", "2a", 0, 0, 0.7346], ["In", "2b", 0.5, 0, 0.4367]], "relaxed_in": "r²SCAN", "starting_structure": "a calculated one from the Alexandria database"}, "ground_state": {"method": "r²SCAN", "program": "dft", "energy_above_hull_meV_per_atom": 92, "magnetic_order": "none"}, "notes_on_the_results": {"notes": ["The free electrons' plasma energy is 7.60 eV (8.0 along a, 7.5 along b and 7.3 along c). With the transitions between bands, the lowest plasmon lies at 10.31 eV, where the mean ε₁ rises through zero and ε₂, with the free electrons' part, is 1.3.", "Up to 8 eV, the mean ε₂ of the transitions between bands has a local peak of 83 at 0.9 eV. It is already over 1 at 0.3 eV, the lowest energy that is looked at, so no onset is given. A clear window, in which it stays under 1 just above the plasmon, is looked for only where the plasmon lies under 5 eV.", "At 633 nm, depending on the polarisation, it reflects 79% along a, 85% along b and 77% along c, a contrast of 8 points.", "The absorption of a small sphere of it in water has no strong, clear peak between 0.5 and 5 eV, but rises to 172 μm² per μm³ by 5 eV. The sphere's plasmon needs ε₁ near −3.5 and a small ε₂.", "The remaining notes are on the crystal's structure and ground state.", "The crystal's relaxation began in space group Pm with 4 atoms in the primitive cell, and ended within 0.03 Å of the higher symmetry of space group Amm2."]}, "run_times": {"this_property": ["r²SCAN single point with independent-particle optics (4 atoms, 672 k-points, 336-point k-mesh for the optics, 59 bands, k·p interpolation between the k-points): 62 s on 4 vCPUs (AMD EPYC)."]}}